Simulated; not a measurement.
{"material": "amorphous SiO₂/largely crystalline HfO₂ with an oxide layer of 75% B and 25% Ga", "family": "dipole layers between amorphous silica and largely crystalline hafnia", "design": {"dopant": "B", "codopant": "Ga", "share": 25}, "added_cations_1e14_per_cm2": {"B": 5.44, "Ga": 1.81}, "method": "Learned potentials made this structure. NEP89 quenched the two films, and PET-MAD relaxed them, and then, with every mass set to 25 u, melted the middle of the stack at 5000 K, held it at 3200 K for 4.5 ps, cooled it to 1400 K in 9 ps and then to 100 K, and relaxed it. r²SCAN at 500 eV (PAW, Γ point, dipole correction) then relaxed it for up to 12 steps, towards 0.12 eV/Å. Atoms tagged 0 stayed where the potentials put them, and those tagged 2 moved as one body. The undoped stacks' and crystalline oxides' values were calculated beforehand in the DFT code, with the same PAW files. A threshold shift is the vacuum step of a blank, which is the same stack with a layer of HfO₂, less this stack's.", "check_against_measurements": "This method missed its check: for six elements, differences between mean shifts were 0.32 V off, where 0.25 was allowed and predicting no change gives 0.44. That supports a large change's direction, and not its size. The other quantities are unchecked. No measured shift was compared for B. No measured shift was compared for Ga.", "limits": "There is no silicon channel, gate metal or fixed charge, and the layer was put at the interface by hand. The potentials have no explicit long-range electrostatics. PET-MAD's energies favour large dipoles more than r²SCAN's do, so it probably exaggerates differences between layers. The slab's free faces can set its gap. The melt's height is fixed by an assumed volume for each oxide, which the added thickness mostly repeats.", "note": "This is one small glass. Its step scatters from glass to glass by 0.6 to 1.2 V, depending on the layer, so only the mean of many is a prediction. A state's shares are as the DFT code divides it among the atoms, and another division would give other shares.", "zero_of_the_shifts": "The blank only adds HfO₂ to HfO₂, which should shift nothing, yet its vacuum step lies 0.26 ± 0.05 V from that of the stack with no layer, for an unknown cause. So the zero of these shifts is unsure by about that much, and those from the blank were mostly more negative than the measured ones.", "threshold_shift_of_all_cells_V": {"mean": 0.026, "standard_error": 0.08, "cells": 128, "mean_from_the_stack_with_no_layer": 0.29}, "r2SCAN": {"vacuum_step_hafnia_less_silica_eV": -1.679, "slab_gap_eV": 3.868, "highest_filled_state_shares": {"O": 0.95, "Si": 0.01, "Hf": 0.02, "Ga": 0.01, "B": 0.01}, "lowest_empty_state_shares": {"O": 0.43, "Si": 0.0, "Hf": 0.57, "Ga": 0.0, "B": 0.0}, "threshold_shift_V": 0.313, "largest_force_left_eV_per_angstrom": 0.1, "dopants": {"B": {"effective_coordination_number": 3.15, "oxygen_bond_angstrom": 1.387, "share_of_its_oxygens_on_Si": 0.25, "share_of_its_oxygens_on_Hf": 0.5}, "Ga": {"effective_coordination_number": 3.82, "oxygen_bond_angstrom": 1.849, "share_of_its_oxygens_on_Si": 0.17, "share_of_its_oxygens_on_Hf": 0.5}}, "Si_O_Si_bridges": 45, "oxygens_on_one_Si": 6, "O_O_bonds": 0}, "structure_from_the_learned_potentials": {"cell_angstrom": [10.5, 10.5, 29.0], "elements": "O O O O O Si Si O Si Si Si Si O O O O O O Si O O O Si O Si Si O Si Si O O O O O O Si O O O O Si O O O O Si Si Si O O O Si Si Si O O O O O O O Si O O O Si O O Si Si O O Hf O O O Hf Hf O O O O Hf O O Hf O O Hf O Hf O O O Hf O O O O O Hf Hf O O O O O O O Hf O O O O O O O Hf Hf Hf Hf O O O O O Hf O O Hf Hf O O Hf Hf O O Hf Hf O Hf Hf O O O O O O Ga O O B O O Ga O B B O B B B O O", "tags": "00011101110100101100001110110011101000110001010010101100001001111000111112211211212111211122221112222112222221121112112221112222221211211211122111111111111111111111", "positions_angstrom": [[0.65, 7.372, 8.793], [7.923, 1.244, 9.021], [8.606, 9.774, 6.008], [3.107, 2.81, 12.957], [2.858, 9.733, 10.933], [8.129, 6.36, 10.044], [7.054, 9.508, 6.451], [6.882, 5.788, 10.971], [8.237, 2.802, 9.388], [5.99, 4.399, 10.972], [3.577, 5.791, 7.383], [3.422, 9.442, 12.433], [9.646, 9.429, 8.316], [1.666, 3.479, 5.456], [8.852, 7.797, 10.312], [0.365, 2.667, 7.554], [10.192, 7.022, 13.332], [3.177, 6.033, 11.514], [6.63, 6.561, 7.186], [2.725, 1.775, 7.078], [2.504, 6.864, 6.784], [7.392, 6.573, 8.631], [2.052, 1.542, 12.986], [1.355, 1.266, 11.544], [4.74, 2.789, 13.03], [6.426, 0.661, 8.759], [5.667, 0.285, 10.104], [10.386, 4.264, 10.82], [10.016, 9.482, 6.748], [9.395, 3.806, 5.684], [9.627, 2.916, 10.252], [9.423, 5.374, 10.091], [5.043, 9.446, 12.332], [0.58, 0.2, 6.565], [5.186, 1.506, 12.222], [1.262, 1.297, 7.568], [8.175, 3.65, 7.997], [7.003, 2.709, 5.757], [6.968, 3.301, 10.294], [4.499, 4.248, 10.284], [0.353, 3.848, 6.408], [1.536, 0.612, 8.996], [5.041, 6.431, 7.475], [2.901, 0.196, 13.361], [3.737, 4.37, 6.638], [3.077, 6.446, 13.083], [5.783, 1.675, 6.067], [3.136, 2.977, 6.072], [7.426, 0.084, 12.152], [4.432, 2.27, 5.34], [10.282, 4.522, 12.426], [7.929, 3.869, 6.41], [2.994, 4.952, 10.326], [1.508, 0.027, 10.494], [6.676, 9.743, 8.024], [6.801, 7.912, 6.281], [5.627, 1.62, 7.701], [6.175, 0.134, 5.625], [4.368, 6.014, 13.953], [0.434, 5.36, 7.024], [0.163, 8.031, 6.331], [10.117, 8.456, 9.522], [0.337, 9.411, 10.614], [5.62, 4.041, 12.518], [2.946, 8.055, 13.072], [0.928, 6.899, 7.237], [2.892, 5.455, 8.815], [7.207, 5.324, 6.3], [5.898, 0.176, 11.689], [0.219, 5.534, 13.65], [1.508, 4.239, 10.506], [1.844, 5.648, 13.734], [10.049, 4.176, 16.859], [1.506, 0.107, 21.648], [10.25, 8.212, 23.658], [3.298, 6.432, 19.998], [4.89, 0.665, 16.024], [3.253, 1.524, 22.131], [10.32, 2.373, 16.097], [1.692, 0.548, 17.776], [6.754, 0.154, 23.602], [1.253, 4.199, 17.913], [10.251, 6.772, 22.134], [6.589, 9.165, 19.99], [0.745, 8.742, 14.656], [8.367, 5.289, 19.471], [5.002, 7.887, 21.844], [5.156, 6.997, 15.964], [1.437, 10.265, 19.61], [4.82, 3.028, 18.578], [5.002, 9.36, 23.233], [8.513, 5.358, 21.648], [3.252, 0.154, 23.604], [8.499, 7.884, 21.846], [2.862, 2.403, 18.236], [3.123, 9.151, 19.572], [5.363, 0.538, 17.917], [6.748, 8.213, 23.66], [5.002, 2.638, 21.841], [6.754, 5.403, 23.603], [5.003, 4.109, 23.231], [1.685, 5.461, 19.562], [9.249, 0.887, 14.697], [10.255, 5.403, 23.608], [3.253, 5.405, 23.606], [3.253, 8.214, 23.658], [8.514, 0.107, 21.648], [1.505, 5.357, 21.649], [10.255, 0.152, 23.606], [9.953, 7.843, 18.049], [10.232, 1.072, 20.039], [8.503, 2.635, 21.846], [6.986, 6.767, 19.809], [10.291, 9.046, 19.643], [1.405, 7.845, 17.508], [1.502, 7.885, 21.847], [9.945, 9.501, 16.84], [1.612, 9.413, 16.319], [3.251, 6.774, 22.133], [6.75, 6.774, 22.134], [1.503, 9.359, 23.233], [6.908, 10.426, 15.341], [5.017, 5.759, 17.939], [9.168, 6.003, 17.644], [5.007, 0.111, 21.648], [10.254, 2.962, 23.655], [8.503, 9.358, 23.233], [6.751, 2.964, 23.657], [1.505, 2.635, 21.844], [1.505, 4.108, 23.233], [8.518, 10.333, 19.599], [3.255, 2.963, 23.657], [6.878, 1.258, 20.066], [4.792, 4.795, 19.608], [6.752, 1.525, 22.132], [10.274, 6.282, 19.912], [3.543, 2.068, 16.451], [8.506, 4.109, 23.232], [4.806, 10.099, 19.595], [6.514, 2.723, 16.431], [6.823, 2.473, 18.446], [10.254, 1.522, 22.131], [5.004, 5.36, 21.647], [2.903, 3.914, 19.762], [3.54, 9.764, 15.932], [5.726, 8.028, 18.078], [8.173, 0.908, 17.911], [0.904, 1.808, 14.072], [7.976, 10.204, 13.795], [8.878, 8.721, 14.176], [5.747, 4.756, 15.43], [6.823, 8.076, 19.058], [6.734, 4.111, 19.787], [3.207, 1.205, 19.917], [8.533, 0.099, 16.333], [8.07, 8.522, 18.424], [10.333, 1.719, 14.919], [10.125, 8.203, 14.062], [10.166, 4.99, 15.059], [5.834, 3.41, 15.502], [5.066, 5.919, 15.118], [5.305, 6.936, 17.341], [8.653, 3.617, 18.28], [5.241, 2.528, 14.563]]}, "structure_after_r2SCAN": {"cell_angstrom": [10.5, 10.5, 29.0], "elements": "O O O O O Si Si O Si Si Si Si O O O O O O Si O O O Si O Si Si O Si Si O O O O O O Si O O O O Si O O O O Si Si Si O O O Si Si Si O O O O O O O Si O O O Si O O Si Si O O Hf O O O Hf Hf O O O O Hf O O Hf O O Hf O Hf O O O Hf O O O O O Hf Hf O O O O O O O Hf O O O O O O O Hf Hf Hf Hf O O O O O Hf O O Hf Hf O O Hf Hf O O Hf Hf O Hf Hf O O O O O O Ga O O B O O Ga O B B O B B B O O", "tags": "00011101110100101100001110110011101000110001010010101100001001111000111112211211212111211122221112222112222221121112112221112222221211211211122111111111111111111111", "positions_angstrom": [[0.65, 7.372, 8.793], [7.923, 1.244, 9.021], [8.606, 9.774, 6.008], [3.017, 2.797, 12.95], [2.825, 9.724, 10.929], [8.108, 6.351, 10.052], [7.054, 9.508, 6.451], [6.849, 5.772, 10.963], [8.221, 2.802, 9.387], [5.962, 4.38, 10.97], [3.577, 5.791, 7.383], [3.386, 9.428, 12.425], [9.646, 9.429, 8.316], [1.666, 3.479, 5.456], [8.839, 7.786, 10.31], [0.365, 2.667, 7.554], [10.147, 6.971, 13.305], [3.146, 6.003, 11.518], [6.63, 6.561, 7.186], [2.725, 1.775, 7.078], [2.504, 6.864, 6.784], [7.392, 6.573, 8.631], [1.981, 1.513, 12.986], [1.298, 1.248, 11.54], [4.653, 2.777, 13.01], [6.426, 0.661, 8.759], [5.627, 0.296, 10.082], [10.372, 4.245, 10.823], [10.016, 9.482, 6.748], [9.395, 3.806, 5.684], [9.609, 2.907, 10.252], [9.399, 5.362, 10.119], [5.006, 9.446, 12.319], [0.58, 0.2, 6.565], [5.084, 1.498, 12.194], [1.262, 1.297, 7.568], [8.175, 3.65, 7.997], [7.003, 2.709, 5.757], [6.947, 3.289, 10.292], [4.473, 4.223, 10.278], [0.353, 3.848, 6.408], [1.536, 0.612, 8.996], [5.041, 6.431, 7.475], [2.857, 0.181, 13.357], [3.737, 4.37, 6.638], [3.05, 6.424, 13.083], [5.783, 1.675, 6.067], [3.136, 2.977, 6.072], [7.363, 0.135, 12.129], [4.432, 2.27, 5.34], [10.291, 4.471, 12.435], [7.929, 3.869, 6.41], [2.973, 4.933, 10.318], [1.477, 0.019, 10.488], [6.676, 9.743, 8.024], [6.801, 7.912, 6.281], [5.627, 1.62, 7.701], [6.175, 0.134, 5.625], [4.342, 5.97, 13.939], [0.434, 5.36, 7.024], [0.163, 8.031, 6.331], [10.103, 8.445, 9.518], [0.315, 9.401, 10.611], [5.57, 4.011, 12.509], [2.93, 8.035, 13.063], [0.928, 6.899, 7.237], [2.892, 5.455, 8.815], [7.207, 5.324, 6.3], [5.837, 0.188, 11.668], [0.196, 5.501, 13.652], [1.484, 4.227, 10.481], [1.815, 5.646, 13.758], [9.933, 4.122, 16.846], [1.36, -0.008, 21.648], [10.105, 8.097, 23.659], [3.137, 6.329, 20.0], [4.767, 0.63, 16.003], [3.108, 1.408, 22.132], [10.21, 2.332, 16.074], [1.57, 0.483, 17.772], [6.609, 0.038, 23.603], [1.116, 4.095, 17.914], [10.106, 6.657, 22.135], [6.457, 9.075, 20.013], [0.636, 8.774, 14.57], [8.234, 5.212, 19.455], [4.856, 7.771, 21.845], [5.082, 6.945, 15.969], [1.326, 10.179, 19.603], [4.688, 2.956, 18.576], [4.857, 9.245, 23.234], [8.368, 5.243, 21.649], [3.107, 0.039, 23.605], [8.354, 7.769, 21.847], [2.727, 2.329, 18.227], [3.009, 9.072, 19.586], [5.224, 0.474, 17.898], [6.603, 8.097, 23.661], [4.857, 2.523, 21.842], [6.608, 5.288, 23.604], [4.857, 3.994, 23.232], [1.541, 5.338, 19.576], [9.138, 0.845, 14.684], [10.11, 5.288, 23.609], [3.107, 5.29, 23.606], [3.108, 8.099, 23.659], [8.368, -0.009, 21.649], [1.359, 5.242, 21.65], [10.109, 0.037, 23.606], [9.827, 7.787, 18.009], [10.093, 0.983, 20.038], [8.358, 2.52, 21.846], [6.846, 6.681, 19.797], [10.187, 8.962, 19.61], [1.265, 7.828, 17.435], [1.356, 7.77, 21.848], [9.791, 9.44, 16.795], [1.48, 9.392, 16.266], [3.106, 6.659, 22.134], [6.605, 6.658, 22.135], [1.358, 9.244, 23.234], [6.786, 10.39, 15.306], [4.847, 5.711, 17.942], [9.06, 5.933, 17.635], [4.862, -0.004, 21.648], [10.109, 2.847, 23.656], [8.358, 9.243, 23.234], [6.606, 2.849, 23.658], [1.36, 2.52, 21.845], [1.36, 3.993, 23.234], [8.39, 10.246, 19.596], [3.11, 2.848, 23.658], [6.728, 1.164, 20.06], [4.656, 4.719, 19.605], [6.606, 1.41, 22.133], [10.136, 6.186, 19.915], [3.422, 2.025, 16.45], [8.361, 3.994, 23.233], [4.686, 10.026, 19.587], [6.381, 2.637, 16.426], [6.681, 2.397, 18.447], [10.109, 1.407, 22.132], [4.858, 5.244, 21.648], [2.777, 3.815, 19.78], [3.413, 9.737, 15.919], [5.606, 7.97, 18.083], [8.032, 0.826, 17.911], [0.824, 1.718, 14.079], [7.874, 10.181, 13.765], [8.777, 8.676, 14.021], [5.689, 4.709, 15.447], [6.691, 7.999, 19.074], [6.598, 4.038, 19.777], [3.069, 1.119, 19.917], [8.393, 0.06, 16.318], [7.95, 8.44, 18.45], [10.232, 1.663, 14.902], [10.04, 8.187, 13.977], [10.132, 4.96, 15.061], [5.73, 3.357, 15.496], [5.015, 5.87, 15.118], [5.182, 6.881, 17.349], [8.513, 3.552, 18.253], [5.117, 2.509, 14.55]]}, "run_times": ["melt and quench of 2 cells with the learned potential PET-MAD, 64 runs (164 atoms): 2,203 to 5,410 s each on 4 vCPUs (AMD EPYC, Intel Xeon).", "r²SCAN relaxation, 128 runs (164 atoms): 99 to 746 s each on 16 vCPUs (AMD EPYC, Intel Xeon).", "HSE06 single point, 4 runs (164 atoms): 382 to 985 s each on 16 vCPUs (AMD EPYC, Intel Xeon)."]}